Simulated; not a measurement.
{"material": "Pnma NiSi(011) on Pbcn Mo₂C(111)", "family": "joints between two conductors", "design": {"substrate": "Mo2C", "film": "NiSi", "fit": 1}, "method": "One abrupt interface between two stoichiometric slabs in vacuum, at 0 K, with the film strained to the substrate. Indices are on the axes of each space group's standard setting. Each crystal was relaxed beforehand in r²SCAN+rVV10 in VASP. The learned potential PET-MAD ranked its faces and endings, and with D3 chose the arrangement, and but for magnetic metals and some other magnets set the film's thinning and inner displacements and each slab's far face, which DFT holds as they are. r²SCAN+rVV10 in our DFT code (PAW, 480 eV, dipole correction) relaxed up to 6 Å on each side of the interface, and the same atoms of each slab alone, for up to three pairs of endings. The values are those of the pair with the highest work of separation less the cost of its two cuts, which is the potential's less what the bare slabs gain in DFT.", "check_against_measurements": {"summary": "The works were compared with published values for 30 pairs. The 6 pairs of solid elements, whose values rest on estimated surface energies, were 0.27 J/m² off (root mean square), but the 24 of a metal on a carbide, nitride or boride, mostly measured as liquid drops and then raised by 28% (the median by which the solid metals' calculated surface energies exceed their liquids' measured surface tensions), were 1.3 J/m² too high on average, and their differences hardly beat predicting none (1.15 against 1.26 J/m²). The work functions of 41 faces, nearly all of elements, were 0.31 eV off, and 0.11 eV too low on average. Works between other compounds, and the distance, are unchecked. About a fifth of the library was added after this comparison: most of its magnets, ordered alloys and semimetals, every crystal of over 24 atoms, and those with Pr, Nd or a noble gas.", "properties": {"work of separation": {"bar": "missed, with an error in a change of 1.18 J/m², against a bar of 0.45 and 1.44 for predicting no change", "least_change_taken_as_resolved": "1.45 J/m²"}, "contact potential": {"bar": "missed, with an error in a change of 0.41 eV, against a bar of 0.30 and 0.82 for predicting no change", "least_change_taken_as_resolved": "0.45 eV"}}}, "warnings": ["Nothing tests how far the two crystals would react in time, or whether this interface could be grown. Other faces, endings or oxygen contents can give very different values."], "caution": "Some of these results are doubtful; see the notes after them.", "substrate": {"formula": "Mo2C", "space_group": "Pbcn", "lattice_lengths_A": [4.721, 6.046, 5.207], "face": "(111)", "cells_in_the_ending": 1, "outer_planes_before_relaxing": "Mo₂, Mo₂ at 0.9 Å, MoC₂ at 1.3 Å, MoC₂ at 2.0 Å", "on_the_relaxed_bare_face": "each element's outermost atom lies at a depth of 0.0 Å for Mo and 0.9 Å for C", "bare_work_function_eV": 4.13}, "film": {"formula": "NiSi", "space_group": "Pnma", "lattice_lengths_A": [5.109, 3.329, 5.567], "face": "(011)", "cells_in_the_ending": 1, "outer_planes_before_relaxing": "Si₂, Ni₂ at 0.8 Å, Ni₂ at 1.1 Å, Si₂ at 1.9 Å", "on_the_relaxed_bare_face": "each element's outermost atom lies at a depth of 0.0 Å for Si and 0.8 Å for Ni", "note": "The lattice lengths are the unstrained crystal's, and the bare levels the strained film's.", "bare_work_function_eV": 4.78}, "fit": "3 cells of NiSi(011) on 2 of Mo₂C(111), with [11-1] along [01-1], in 98.2 Å² and 216 atoms; the film is strained by +2.2% and −3.4% in the plane and +0.7% along its normal", "values": {"work_of_separation_J_per_m2": 3.98, "shortest_distance_across_A": 2.02, "contact_potential_eV": 0.66}, "standard_errors": {}, "definitions": {"work_of_separation_J_per_m2": "The energy to part the interface into two relaxed slabs, with the film still strained.", "shortest_distance_across_A": "The shortest distance between an atom of the substrate and one of the film.", "contact_potential_eV": "The film's work function less the substrate's, on the bare faces that join."}, "search": ["the learned potential PET-MAD, with D3's dispersion, relaxed 48 placings of 3 pairs of endings, and has a work of separation of 4.11 J/m² for this one", "Mo₂C ends, before relaxing and in one cell of its face, in Mo₂, Mo₂ at 0.9 Å, MoC₂ at 1.3 Å, MoC₂ at 2.0 Å", "NiSi ends, before relaxing and in one cell of its face, in Si₂, Ni₂ at 0.8 Å, Ni₂ at 1.1 Å, Si₂ at 1.9 Å"], "other_endings": ["in the same DFT with Mo₂C ending in Mo, Mo₂ at 0.6 Å, MoC₂ at 1.1 Å, MoC₂ at 1.7 Å (the cut goes through a plane of Mo₂, and leaves it partly filled, with Mo), which ranks 0.57 J/m² behind: contact potential +0.79 eV and work of separation 3.37 J/m², with a bare work function of 3.99 eV for Mo₂C and Si–C nearest across (its joined cell's furthest atom, of Si, moved 0.65 Å)", "in the same DFT with Mo₂C ending in Mo₂, MoC₂ at 0.6 Å, MoC₂ at 1.2 Å, Mo₂ at 1.6 Å, which ranks 1.02 J/m² behind: contact potential +0.57 eV and work of separation 2.97 J/m², with a bare work function of 4.22 eV for Mo₂C and Si–C nearest across (its joined cell's furthest atom, of Si, moved 0.61 Å)"], "bonding": "shortest distance across 2.02 Å (Si–C, the film's atom first); contacts within 1.17 times their covalent radii and 0.7 Å of both atoms' shortest: Si–C 1.0 per nm² at 2.02 Å, Si–Mo 19.4 per nm² at 2.43–3.08 Å, Ni–Mo 17.3 per nm² at 2.50–3.16 Å", "structure": {"cell_A": [[3.858, 6.985, 0.0], [-10.2, 6.985, 0.0], [0.0, 0.0, 38.4]], "symbols": "Mo Mo C C Mo Mo C C Mo Mo Mo Mo Mo Mo C C Mo Mo C C Mo Mo Mo Mo Mo Mo C C Mo Mo C C Mo Mo Mo Mo Mo Mo C C Mo Mo C C Mo Mo Mo Mo Mo Mo C C Mo Mo C C Mo Mo Mo Mo Mo Mo C C Mo Mo C C Mo Mo Mo Mo Mo Mo C C Mo Mo C C Mo Mo Mo Mo Mo Mo C C Mo Mo C C Mo Mo Mo Mo Si Si Ni Ni Ni Ni Si Si Si Si Ni Ni Ni Ni Si Si Si Si Ni Ni Ni Ni Si Si Si Si Ni Ni Ni Ni Si Si Si Si Ni Ni Ni Ni Si Si Si Si Ni Ni Ni Ni Si Si Si Si Ni Ni Ni Ni Si Si Si Si Ni Ni Ni Ni Si Si Si Si Ni Ni Ni Ni Si Si Si Si Ni Ni Ni Ni Si Si Si Si Ni Ni Ni Ni Si Si Si Si Ni Ni Ni Ni Si Si Si Si Ni Ni Ni Ni Si Si Si Si Ni Ni Ni Ni Si Si Si Si Ni Ni Ni Ni Si Si", "substrate_atoms": 96, "positions_from_the_learned_potential_A": [[-0.17, 2.31, 6.6], [-8.09, 7.29, 6.77], [-1.49, 3.85, 6.74], [0.02, 0.19, 6.61], [-5.15, 7.09, 7.21], [-6.12, 12.18, 7.37], [-6.65, 8.59, 7.35], [2.0, 5.01, 7.42], [-0.07, 5.03, 7.75], [-8.12, 9.97, 7.94], [-5.23, 9.67, 8.45], [0.22, 0.82, 8.77], [-7.1, 7.54, 9.29], [2.13, 5.61, 9.56], [-8.55, 9.0, 9.74], [0.05, 5.46, 9.76], [-2.04, 5.31, 9.95], [0.21, 3.43, 10.33], [3.58, 6.79, 10.53], [-5.03, 10.26, 10.5], [-7.11, 10.17, 10.75], [-4.9, 8.23, 11.02], [-9.01, 7.92, 11.51], [0.19, 6.07, 11.77], [3.11, 5.77, 12.27], [-1.71, 3.83, 12.54], [-5.37, 7.18, 12.77], [-6.97, 10.67, 12.74], [1.14, 3.55, 12.94], [-6.81, 8.65, 13.3], [-0.28, 5.04, 13.52], [-8.9, 8.53, 13.55], [-3.93, 8.38, 13.75], [-1.73, 6.45, 14.1], [1.19, 6.12, 14.55], [-6.78, 11.33, 14.69], [-0.8, 3.96, 15.24], [-8.73, 9.01, 15.59], [-2.17, 5.4, 15.91], [-0.65, 1.95, 15.83], [-5.84, 8.69, 15.92], [3.36, 6.94, 16.47], [-7.21, 10.12, 16.39], [1.3, 6.66, 16.62], [-0.65, 6.27, 17.06], [1.57, 4.55, 16.9], [-5.76, 11.21, 17.28], [-0.44, 3.01, 17.69], [-3.34, 9.3, 6.6], [-1.06, 7.29, 6.77], [-4.66, 10.84, 6.74], [-3.15, 7.18, 6.61], [1.88, 7.09, 7.21], [-2.95, 5.19, 7.37], [0.37, 8.59, 7.35], [-5.03, 5.01, 7.42], [-7.1, 5.03, 7.75], [-1.1, 9.97, 7.94], [-2.06, 2.69, 8.45], [-2.95, 7.81, 8.77], [-0.07, 7.54, 9.29], [-4.9, 5.61, 9.56], [-1.52, 9.0, 9.74], [-6.98, 5.46, 9.76], [-5.21, 12.29, 9.95], [-2.96, 10.42, 10.33], [-3.45, 6.79, 10.53], [-1.86, 3.28, 10.5], [-3.94, 3.18, 10.75], [-1.73, 1.25, 11.02], [-1.98, 7.92, 11.51], [-6.84, 6.07, 11.77], [-3.89, 5.76, 12.29], [-4.87, 10.8, 12.53], [1.65, 7.18, 12.78], [-3.78, 3.69, 12.78], [-2.0, 10.52, 12.95], [0.22, 8.64, 13.34], [-7.28, 5.02, 13.5], [-1.85, 8.51, 13.56], [-0.79, 1.38, 13.81], [-8.74, 6.46, 13.98], [-5.79, 6.1, 14.52], [-3.62, 4.28, 14.8], [-3.84, 10.99, 15.26], [-1.68, 9.0, 15.61], [-5.38, 12.5, 15.75], [-3.76, 8.93, 15.76], [1.14, 8.66, 16.03], [-3.57, 6.89, 16.35], [-4.14, 3.17, 16.51], [-5.66, 6.65, 16.55], [-7.73, 6.57, 16.69], [-5.6, 4.58, 17.03], [-2.88, 4.3, 17.62], [-3.67, 9.58, 17.72], [-9.35, 8.21, 31.8], [2.12, 6.32, 31.8], [-7.86, 9.71, 31.1], [-1.71, 3.86, 31.03], [-1.23, 1.29, 30.78], [-7.44, 7.24, 30.83], [0.19, 2.88, 30.11], [-3.15, 2.34, 30.08], [-7.88, 8.74, 29.08], [3.49, 6.94, 29.06], [1.61, 7.99, 28.31], [-0.3, 4.39, 28.32], [0.21, 1.9, 27.98], [2.12, 5.45, 27.96], [1.63, 3.44, 27.18], [-1.67, 2.93, 27.17], [1.78, 7.04, 26.25], [-8.98, 7.55, 26.26], [-0.65, 1.62, 25.46], [-0.83, 9.68, 25.46], [-8.41, 9.48, 25.1], [-6.49, 13.05, 25.1], [1.11, 8.71, 24.31], [-0.09, 3.55, 24.3], [-0.53, 0.65, 23.41], [-7.34, 8.19, 23.41], [0.94, 2.22, 22.67], [-3.06, 3.34, 22.46], [1.19, 7.77, 22.29], [-8.77, 6.72, 22.32], [-1.1, 2.2, 21.53], [1.46, 4.1, 21.36], [-9.07, 8.25, 20.63], [2.05, 6.47, 20.62], [0.13, 7.48, 19.82], [-1.51, 3.65, 19.91], [-0.85, 1.16, 19.47], [-7.27, 7.25, 19.38], [-9.02, 8.16, 18.16], [-2.76, 2.07, 18.64], [-1.26, 5.88, 31.8], [-3.85, 3.99, 31.8], [0.23, 7.39, 31.1], [-3.83, 8.52, 31.03], [-3.35, 5.94, 30.78], [0.64, 4.91, 30.83], [-1.93, 7.54, 30.11], [-5.26, 6.99, 30.08], [0.21, 6.41, 29.08], [-2.48, 4.61, 29.06], [-4.36, 5.66, 28.31], [-2.41, 9.05, 28.32], [-1.91, 6.56, 27.98], [-3.85, 3.12, 27.96], [-0.48, 8.09, 27.18], [-3.79, 7.59, 27.17], [-4.19, 4.71, 26.25], [-0.89, 5.22, 26.26], [-2.77, 6.27, 25.46], [-6.8, 7.35, 25.46], [-0.32, 7.15, 25.1], [-2.26, 3.74, 25.1], [-4.87, 6.38, 24.31], [-2.2, 8.21, 24.3], [-2.59, 5.35, 23.34], [0.62, 5.81, 23.36], [-1.2, 6.87, 22.37], [-5.21, 7.98, 22.52], [-4.72, 5.43, 22.24], [-0.69, 4.32, 22.21], [-3.31, 6.95, 21.38], [-0.67, 8.93, 21.4], [-1.32, 5.83, 20.2], [-3.61, 4.35, 20.37], [-5.57, 5.33, 19.73], [-3.82, 8.63, 19.99], [-3.31, 6.38, 19.09], [0.63, 4.92, 19.38], [-1.82, 7.98, 18.31], [-5.25, 7.41, 18.36], [-3.37, 10.54, 31.8], [-5.96, 8.64, 31.8], [-5.74, 5.06, 31.1], [-5.94, 13.18, 31.03], [-5.46, 10.6, 30.78], [-1.47, 9.57, 30.83], [-4.04, 12.19, 30.11], [-7.38, 11.65, 30.08], [-5.76, 4.08, 29.08], [-4.6, 9.27, 29.06], [-6.48, 10.32, 28.31], [-8.38, 6.72, 28.32], [-4.02, 11.21, 27.98], [-5.96, 7.78, 27.96], [-6.45, 5.76, 27.18], [-5.9, 12.24, 27.17], [-6.31, 9.37, 26.25], [-3.0, 9.87, 26.26], [-4.88, 10.93, 25.46], [1.29, 5.02, 25.46], [-6.3, 4.82, 25.1], [-4.38, 8.4, 25.1], [-6.98, 11.03, 24.31], [-8.17, 5.88, 24.3], [-4.72, 9.98, 23.39], [-1.36, 10.47, 23.39], [-3.27, 11.55, 22.67], [2.82, 5.62, 22.63], [-6.83, 10.12, 22.21], [-2.81, 9.0, 22.31], [-5.38, 11.72, 21.61], [-6.62, 6.47, 21.47], [-3.04, 10.63, 20.61], [-6.02, 8.75, 20.49], [-7.84, 9.82, 19.55], [-5.66, 13.17, 19.71], [-5.28, 10.69, 19.69], [-1.21, 9.86, 19.36], [-3.72, 12.04, 18.67], [-7.36, 12.0, 18.94]], "relaxed_positions_A": [[-0.17, 2.31, 6.6], [-8.09, 7.29, 6.77], [-1.49, 3.85, 6.74], [0.02, 0.19, 6.61], [-5.15, 7.09, 7.21], [-6.12, 12.18, 7.37], [-6.65, 8.59, 7.35], [2.0, 5.01, 7.42], [-0.07, 5.03, 7.75], [-8.12, 9.97, 7.94], [-5.23, 9.67, 8.45], [0.22, 0.82, 8.77], [-7.1, 7.54, 9.29], [2.13, 5.61, 9.56], [-8.55, 9.0, 9.74], [0.05, 5.46, 9.76], [-2.04, 5.31, 9.95], [0.21, 3.43, 10.33], [3.58, 6.79, 10.53], [-5.03, 10.26, 10.5], [-7.11, 10.17, 10.75], [-4.9, 8.23, 11.02], [-9.01, 7.92, 11.51], [0.19, 6.07, 11.77], [3.1, 5.78, 12.29], [-1.73, 3.83, 12.54], [-5.39, 7.18, 12.79], [-7.0, 10.68, 12.75], [1.12, 3.56, 12.96], [-6.81, 8.66, 13.31], [-0.3, 5.05, 13.52], [-8.92, 8.55, 13.56], [-3.97, 8.38, 13.76], [-1.75, 6.49, 14.1], [1.17, 6.14, 14.56], [-6.8, 11.34, 14.72], [-0.8, 4.01, 15.28], [-8.75, 9.09, 15.6], [-2.22, 5.45, 15.89], [-0.67, 2.0, 15.88], [-5.87, 8.73, 15.92], [3.37, 6.96, 16.35], [-7.24, 10.18, 16.46], [1.35, 6.73, 16.65], [-0.66, 6.39, 16.92], [1.53, 4.62, 16.91], [-5.8, 11.25, 17.34], [-0.43, 3.1, 17.75], [-3.34, 9.3, 6.6], [-1.06, 7.29, 6.77], [-4.66, 10.84, 6.74], [-3.15, 7.18, 6.61], [1.88, 7.09, 7.21], [-2.95, 5.19, 7.37], [0.37, 8.59, 7.35], [-5.03, 5.01, 7.42], [-7.1, 5.03, 7.75], [-1.1, 9.97, 7.94], [-2.06, 2.69, 8.45], [-2.95, 7.81, 8.77], [-0.07, 7.54, 9.29], [-4.9, 5.61, 9.56], [-1.52, 9.0, 9.74], [-6.98, 5.46, 9.76], [-5.21, 12.29, 9.95], [-2.96, 10.42, 10.33], [-3.45, 6.79, 10.53], [-1.86, 3.28, 10.5], [-3.94, 3.18, 10.75], [-1.73, 1.25, 11.02], [-1.98, 7.92, 11.51], [-6.84, 6.07, 11.77], [-3.92, 5.76, 12.3], [-4.9, 10.82, 12.54], [1.63, 7.2, 12.79], [-3.8, 3.7, 12.77], [-2.03, 10.55, 12.96], [0.21, 8.66, 13.34], [-7.31, 5.05, 13.52], [-1.87, 8.54, 13.57], [-0.81, 1.38, 13.83], [-8.78, 6.49, 14.02], [-5.82, 6.11, 14.58], [-3.68, 4.33, 14.8], [-3.89, 11.0, 15.26], [-1.7, 9.04, 15.59], [-5.38, 12.48, 15.76], [-3.79, 8.94, 15.77], [1.12, 8.7, 16.04], [-3.6, 6.95, 16.39], [-4.18, 3.24, 16.5], [-5.68, 6.71, 16.62], [-7.77, 6.62, 16.74], [-5.66, 4.59, 17.12], [-2.89, 4.35, 17.58], [-3.67, 9.62, 17.72], [-9.38, 8.24, 31.9], [2.08, 6.34, 31.9], [-7.9, 9.74, 31.2], [-1.75, 3.89, 31.13], [-1.27, 1.31, 30.88], [-7.48, 7.27, 30.93], [0.15, 2.91, 30.21], [-3.19, 2.36, 30.19], [-7.92, 8.76, 29.18], [3.45, 6.97, 29.16], [1.57, 8.02, 28.41], [-0.33, 4.42, 28.42], [0.17, 1.92, 28.08], [2.09, 5.47, 28.07], [1.6, 3.46, 27.28], [-1.71, 2.95, 27.27], [1.74, 7.07, 26.35], [-9.01, 7.57, 26.36], [-0.69, 1.64, 25.56], [-0.87, 9.71, 25.56], [-8.45, 9.5, 25.21], [-6.53, 13.08, 25.2], [1.07, 8.73, 24.42], [-0.12, 3.58, 24.4], [-0.56, 0.68, 23.49], [-7.39, 8.21, 23.49], [0.89, 2.25, 22.72], [-3.11, 3.34, 22.54], [1.17, 7.79, 22.35], [-8.81, 6.74, 22.39], [-1.16, 2.26, 21.55], [1.43, 4.14, 21.43], [-9.15, 8.25, 20.69], [2.05, 6.52, 20.62], [0.14, 7.5, 19.76], [-1.58, 3.79, 19.97], [-0.91, 1.24, 19.49], [-7.28, 7.29, 19.46], [-9.03, 8.21, 18.22], [-2.8, 2.22, 18.73], [-1.3, 5.91, 31.9], [-3.89, 4.01, 31.9], [0.19, 7.41, 31.2], [-3.86, 8.55, 31.13], [-3.38, 5.97, 30.88], [0.61, 4.94, 30.93], [-1.96, 7.56, 30.21], [-5.3, 7.02, 30.19], [0.17, 6.43, 29.18], [-2.52, 4.64, 29.16], [-4.4, 5.69, 28.41], [-2.45, 9.07, 28.42], [-1.94, 6.58, 28.08], [-3.88, 3.14, 28.07], [-0.52, 8.12, 27.28], [-3.83, 7.61, 27.27], [-4.23, 4.74, 26.35], [-0.93, 5.24, 26.36], [-2.8, 6.3, 25.56], [-6.84, 7.38, 25.56], [-0.36, 7.18, 25.21], [-2.3, 3.77, 25.2], [-4.9, 6.4, 24.42], [-2.24, 8.23, 24.4], [-2.65, 5.35, 23.45], [0.6, 5.84, 23.46], [-1.25, 6.91, 22.58], [-5.25, 8.0, 22.64], [-4.74, 5.45, 22.33], [-0.72, 4.36, 22.31], [-3.33, 6.99, 21.5], [-0.7, 8.89, 21.44], [-1.26, 5.92, 20.42], [-3.75, 4.25, 20.44], [-5.63, 5.31, 19.8], [-3.78, 8.62, 20.01], [-3.32, 6.25, 19.28], [0.6, 4.94, 19.43], [-1.92, 7.87, 18.43], [-5.19, 7.36, 18.46], [-3.41, 10.57, 31.9], [-6.0, 8.67, 31.9], [-5.78, 5.08, 31.2], [-5.98, 13.2, 31.13], [-5.5, 10.62, 30.88], [-1.51, 9.6, 30.93], [-4.08, 12.22, 30.21], [-7.42, 11.68, 30.19], [-5.8, 4.11, 29.18], [-4.63, 9.3, 29.16], [-6.51, 10.35, 28.41], [-8.42, 6.75, 28.42], [-4.06, 11.24, 28.08], [-6.0, 7.8, 28.07], [-6.49, 5.79, 27.28], [-5.94, 12.27, 27.27], [-6.35, 9.4, 26.35], [-3.04, 9.9, 26.36], [-4.92, 10.96, 25.56], [1.25, 5.05, 25.56], [-6.33, 4.85, 25.21], [-4.41, 8.42, 25.2], [-7.02, 11.06, 24.42], [-8.21, 5.9, 24.4], [-4.76, 10.01, 23.49], [-1.41, 10.49, 23.47], [-3.31, 11.57, 22.76], [2.77, 5.66, 22.7], [-6.86, 10.14, 22.3], [-2.83, 9.03, 22.38], [-5.42, 11.74, 21.67], [-6.64, 6.5, 21.55], [-3.13, 10.64, 20.67], [-5.98, 8.76, 20.56], [-7.85, 9.79, 19.7], [-5.72, 13.21, 19.74], [-5.34, 10.71, 19.75], [-1.33, 9.79, 19.42], [-3.77, 12.09, 18.74], [-7.4, 11.92, 19.04]], "largest_force_eV_per_A": 0.071}, "notes_on_the_results": {"warnings": ["The joined cell has rearranged, moving an atom of Si in NiSi by 2.0 Å, and another search could end elsewhere."]}, "run_times": ["structure search with the learned potential PET-MAD and D3 (216 atoms): 483 s on 16 vCPUs (AMD EPYC).", "r²SCAN+rVV10 relaxation of a slab in our DFT code, 7 runs (96 to 216 atoms): 106 to 1,626 s each on 16 vCPUs (AMD EPYC).", "r²SCAN+rVV10 single point of a slab in our DFT code, 3 runs (216 atoms): 287 to 473 s each on 60 vCPUs (AMD EPYC, Intel Xeon).", "r²SCAN+rVV10 single point of a slab in our DFT code, 4 runs (96 to 120 atoms): 89 to 124 s each on 16 vCPUs (AMD EPYC)."]}